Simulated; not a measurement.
{"formula": "CaCu2Si2", "space_group": "P4/nmm", "property": "orbital make-up of the electronic states", "method": {"name": "r²SCAN, with Löwdin's projections of the states", "program": "our DFT code", "known_error": "In our tests on 61 crystals, our DFT code and VASP agreed within 0.05 eV on a centre and 1 point on a share nine times in ten, but another choice of orbitals often changes a share by 10 to 60% of itself, and typically moves a centre by 0.1 eV, or by 0.3 for an early metal's d and 0.7 for a metal's p."}, "notes": ["Our DFT code projects the states on free atoms' orbitals, made orthogonal by Löwdin's method, and our own script averages over energy, so counts and shares are approximate.", "A shell's centre is the mean energy of the middle 80% of its filled states, over all its element's atoms, and its marks are the means around their 10% and 90% points. Its count includes its share of the bonds, so a formally empty shell has one too.", "Energies are from the Fermi level, and states are counted down to −12 eV, or −17 for Si 3p. A shell may have gaps between its marks, so its centre is a mean and needn't be a level. Weight in a distant band can pull a mark far out, and the centre too.", "Densities of states are of both spins, and are converged to about 5%, except beside narrow peaks and in dips. Those at the Fermi level are averaged over about 0.1 eV, so beside a steep edge they take in its tail.", "The rest of the states lies in shells that aren't named, such as most elements' outer s, or in no orbital, as between the atoms. Most metals' empty p shells aren't projected on, so their neighbours' counts and shares take in part of that weight.", "The empty d shell of Ca is projected on for the shares, and not for the counts.", "The d shell of Ca is wide enough to take in part of the neighbours' states, so its weight at the Fermi level can be too high."], "structure": {"origin_choice": 2, "cell": {"a": 3.99, "c": 10.027}, "sites": [["Ca", "2c", 0.25, 0.25, 0.2467], ["Cu", "2a", 0.75, 0.25, 0], ["Cu", "2c", 0.25, 0.25, 0.633], ["Si", "2b", 0.75, 0.25, 0.5], ["Si", "2c", 0.25, 0.25, 0.8702]], "relaxed_in": "r²SCAN", "starting_structure": "a calculated one from the Alexandria database"}, "values": {"filled_shells": {"Cu 3d": {"electrons_per_atom": 9.7, "centre_eV": -3.81, "lower_mark_eV": -4.8, "upper_mark_eV": -2.6}, "Si 3p": {"electrons_per_atom": 3.4, "centre_eV": -3.22, "lower_mark_eV": -6.7, "upper_mark_eV": -0.6}}, "states_at_the_fermi_level_per_eV_per_atom": 0.33, "mean_states_per_eV_per_atom_in_ranges_from_the_fermi_level": {"−1.5 to 0 eV": 0.42, "−0.3 to 0 eV": 0.36, "0 to 0.3 eV": 0.32, "0 to 1.5 eV": 0.26}, "shares_at_the_fermi_level_percent": {"Si 3p": 50, "Ca 3d": 16, "Cu 3d": 15, "the rest": 18}, "states_at_the_fermi_level_per_eV_per_atom_of_its_element": {"Ca 3d": 0.27, "Cu 3d": 0.13, "Si 3p": 0.42}}, "ground_state": {"method": "r²SCAN", "program": "our DFT code", "energy_above_hull_meV_per_atom": 61, "magnetic_order": "none"}, "notes_on_the_results": {"notes": ["Within 1.5 eV of the Fermi level the density of states, per eV and atom and averaged over about 0.1 eV, is highest (0.50) at −1.45 eV. Within 1.5 eV of the Fermi level it is lowest (0.11) at +1.35 eV.", "The remaining notes are on the crystal's structure and ground state.", "The crystal lies 61 meV per atom above another structure of this formula, a measured one (COD 7222657) in space group I4/mmm."]}, "run_times": {"this_property": ["Our DFT code, r²SCAN single point with density of states, 2 runs (10 atoms, 324 k-points, 2,023-point k-mesh for the density of states): 10 s each on 16 vCPUs (AMD EPYC).", "Of these, the runs added for the analysis of the shells (methods run: r²SCAN) used 2.7 vCPU-minutes.", "Of these, the runs added for the analysis of the Fermi level (methods run: r²SCAN) used 2.7 vCPU-minutes.", "A calculation may also rest on runs that weren't added for it."]}}